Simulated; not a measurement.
{"material": "P-3m1 PtSe₂(0001) on Imma Zn₂SnO₄(001) [spinel (100)]", "family": "metals on semiconductors and insulators", "design": {"substrate": "Zn2SnO4", "film": "PtSe2", "fit": 1}, "method": "One abrupt interface between two stoichiometric slabs in vacuum, at 0 K, with the film strained to the substrate. Indices are on the axes of each space group's standard setting. Each crystal was relaxed beforehand in r²SCAN+rVV10 in VASP. The learned potential PET-MAD ranked its faces and endings, and with D3 chose the arrangement, and but for magnetic metals and some other magnets set the film's thinning and inner displacements and each slab's far face, which DFT holds as they are. r²SCAN+rVV10 in our DFT code (PAW, 480 eV, dipole correction) relaxed up to 6 Å on each side of the interface, and the same atoms of each slab alone, for up to three pairs of endings. The values are those of the pair with the highest work of separation less the cost of its two cuts, which is the potential's less what the bare slabs gain in DFT. That pair's bare substrate is then looked up in a table, made once beforehand, of the slabs that this library's calculations relaxed for the same cut of that face. The lowest in the same cell and on the same k-mesh is taken, unless one on another mesh, or in a smaller cell that tiles this one, is clearly lower. Any with more paired anions is passed over. The table's slab is run as it stands, in this cell and on this k-mesh, and here it's 0.22 J/m² lower than the search's own. So the work of separation, the substrate's bare levels and the dipole are that slab's. The bare film is the search's own, and may not be its lowest. The film is then joined to that slab again, as it is wherever under 0.5 J/m² of work is left. On that build the new cell ends within 0.05 J/m² of the first, so the first is reported, with none of its values from that build. The field that carries the joined cell's band edges to the interface is still fitted with the search's own slab. Band edges are those of the unstrained bulk crystals in HSE06, plus any spin–orbit shift, lined up by the atoms' potentials in each slab's middle, and followed to the interface along any field there. The spin–orbit shifts of Zn₂SnO₄ are from r²SCAN in VASP.", "check_against_measurements": {"summary": "The barriers were compared with published measurements on 249 pairs, whatever face was measured and with a pair's two barriers related by its measured gap, and were 0.45 eV off for electrons and 0.53 for holes (root mean square), with the largest misses on wide gaps. Their differences between two substrates under one metal beat predicting none, though for electrons only narrowly without the gaps of over 5 eV, but those between two metals on one substrate didn't: they were 0.44 eV off against 0.38, though 70% of those measured at 0.2 eV or more had the right sign. The works were compared with those of 62 pairs, mostly from liquid drops on ceramics or glass and then raised by 28% (the median by which the solid metals' calculated surface energies exceed their liquids' measured surface tensions), and were 0.76 J/m² too high on average, most of all on nitrides, SiC and diamond, and their differences were worse than predicting none (1.04 against 0.54 J/m²). The dipole is unchecked. Where two metals' barriers were calculated to differ by 0.65 eV or more, the measured difference was typically a third of that, so a ranking of metals is the calculation's, and may not hold in real contacts. The 25 electron barriers that were calculated at 0.6 eV or less, with 1.5 eV or more for holes, were 0.5 eV too low on average. About a fifth of the library was added after this comparison: most of its magnets, ordered alloys and semimetals, every crystal of over 24 atoms, and those with Pr, Nd or a noble gas. Eleven electron barriers with those metals, seven of them Cr's, were then 0.77 eV off, or 0.43 without Cr on BN, which was 2.2 eV too low. Three more were stopped unfinished.", "properties": {"electron barrier": {"bar": "missed, with an error in a change of substrate of 0.63 eV, against a bar of 0.40 and 1.31 for predicting no change", "least_change_taken_as_resolved": "0.65 eV"}, "hole barrier": {"bar": "missed, with an error in a change of substrate of 0.80 eV, against a bar of 0.40 and 1.71 for predicting no change", "least_change_taken_as_resolved": "0.8 eV"}}, "failed": {"a barrier's change between two metals on one substrate": "an error of 0.44 eV, against a bar of 0.40 and 0.38 for predicting no change", "work of separation": "an error in a change of 1.04 J/m², against a bar of 0.45 and 0.54 for predicting no change"}}, "known_limit": "Against measurements of liquid metals on crystals with a gap, this method's works of separation did worse than predicting no change. They are those of ideal, clean faces, and can be many times the measured ones, above all on diamond, SiC and nitrides. Our DFT code often warns that a k-mesh, which is shifted off Γ, lacks the crystal's symmetry. For 107 bulk crystals with that warning, the HSE06 gaps were within 0.1 eV of VASP's. Its effect on the slabs is untested.", "warnings": ["Zn₂SnO₄ is a small ordered cell, which stands for a crystal whose mixed atoms are usually disordered. Its gap and band edges may differ from a random one's by a few tenths of an eV.", "Nothing tests how far the two crystals would react in time, or whether this interface could be grown. Other faces, endings or oxygen contents can give very different values."], "caution": "Some of these results are doubtful; see the notes after them.", "substrate": {"formula": "Zn2SnO4", "space_group": "Imma", "lattice_lengths_A": [5.984, 6.236, 8.66], "face": "(001)", "cells_in_the_ending": 1, "outer_planes_before_relaxing": "Zn, Zn₂O₄ at 0.9 Å, Zn at 1.9 Å", "on_the_relaxed_bare_face": "each element's outermost atom lies at a depth of 0.0 Å for O, 0.3 Å for Zn and 2.7 Å for Sn", "hse06_gap_eV": 2.82, "r2scan_rvv10_gap_without_spin_orbit_coupling_eV": 1.53, "spin_orbit_coupling_included": true, "bare_ionisation_energy_eV": 6.93, "bare_electron_affinity_eV": 4.11}, "film": {"formula": "PtSe2", "space_group": "P-3m1", "lattice_lengths_A": [3.73, 3.73, 5.346], "face": "(0001)", "cells_in_the_ending": 1, "outer_planes_before_relaxing": "Se, Pt at 1.3 Å, Se at 2.6 Å", "on_the_relaxed_bare_face": "each element's outermost atom lies at a depth of 0.0 Å for Se and 1.4 Å for Pt", "note": "The lattice lengths are the unstrained crystal's, and the bare levels the strained film's.", "bare_work_function_eV": 4.98}, "fit": "10 cells of PtSe₂(0001) on 3 of Zn₂SnO₄(001), with [1-100] along [010], in 112.0 Å² and 342 atoms; the film is strained by −3.5% and −3.7% in the plane and +5.9% along its normal", "values": {"electron_barrier_eV": 1.2, "hole_barrier_eV": 1.61, "work_of_separation_J_per_m2": 0.42, "shortest_distance_across_A": 2.44, "interface_dipole_eV": -0.33}, "standard_errors": {"electron_barrier_eV": 0.35, "hole_barrier_eV": 0.35, "work_of_separation_J_per_m2": 0.02, "shortest_distance_across_A": 0.23, "interface_dipole_eV": 0.35}, "definitions": {"electron_barrier_eV": "The substrate's conduction edge less the Fermi level.", "hole_barrier_eV": "The Fermi level less the substrate's valence edge.", "work_of_separation_J_per_m2": "The energy to part the interface into two relaxed slabs, with the film still strained.", "shortest_distance_across_A": "The shortest distance between an atom of the substrate and one of the film.", "interface_dipole_eV": "How far joining raises the film's levels against the substrate's, from where a common vacuum level puts them.", "standard_errors": "Rough allowances for tied endings or joined cells, a field in a slab, charge in r²SCAN's bands or a semimetal's gap on the k-mesh. They aren't statistical, and leave out the method's own error."}, "search": ["the learned potential PET-MAD, with D3's dispersion, relaxed 32 placings of 2 pairs of endings, and has a work of separation of 0.68 J/m² for this one, against its own bare slabs", "Zn₂SnO₄ ends, before relaxing and in one cell of its face, in Zn, Zn₂O₄ at 0.9 Å, Zn at 1.9 Å", "PtSe₂ ends, before relaxing and in one cell of its face, in Se, Pt at 1.3 Å, Se at 2.6 Å", "Zn₂SnO₄'s indices are on its ordered cell's axes, and its (001) is the (100) face of its parent spinel"], "other_endings": ["with Zn₂SnO₄ ending in Sn₂O₄, Zn at 1.2 Å, Zn₂O₄ at 2.2 Å, the search's own cells rank 0.17 J/m² behind in the same DFT, and that pair was taken no further"], "bonding": "shortest distance across 2.44 Å (Se–Zn, the film's atom first); contacts within 1.17 times their covalent radii and 0.7 Å of both atoms' shortest: Se–Zn 2.7 per nm² at 2.44–2.49 Å", "structure": {"cell_A": [[0.0, 6.236, 0.0], [-17.953, 0.0, 0.0], [0.0, 0.0, 53.76]], "symbols": "O O Sn Sn O O Zn O O Zn Zn O O Zn O O Sn Sn O O Zn O O Zn Zn O O Zn O O Sn Sn O O Zn O O Zn Zn O O Zn O O Sn Sn O O Zn O O Zn Zn O O Zn O O Sn Sn O O Zn O O Zn Zn O O Zn O O Sn Sn O O Zn O O Zn Zn O O Zn O O Sn Sn O O Zn O O Zn Zn O O Zn O O Sn Sn O O Zn O O Zn Zn O O Zn O O Sn Sn O O Zn O O Zn Zn O O Zn O O Sn Sn O O Zn O O Zn Zn O O Zn O O Sn Sn O O Zn O O Zn Zn O O Zn O O Sn Sn O O Zn O O Zn Zn O O Zn O O Sn Sn O O Zn O O Zn Zn O O Zn O O Sn Sn O O Zn O O Zn Zn O O Zn O O Sn Sn O O Zn O O Zn Zn O O Zn O O Sn Sn O O Zn O O Zn Zn O O Zn O O Sn Sn O O Zn O O Zn Zn O O Zn O O Sn Sn O O Zn O O Zn Zn O O Zn Se Pt Se Se Pt Se Se Pt Se Se Pt Se Se Pt Se Se Pt Se Se Pt Se Se Pt Se Se Pt Se Se Pt Se Se Pt Se Se Pt Se Se Pt Se Se Pt Se Se Pt Se Se Pt Se Se Pt Se Se Pt Se Se Pt Se Se Pt Se Se Pt Se Se Pt Se Se Pt Se Se Pt Se Se Pt Se Se Pt Se Se Pt Se Se Pt Se Se Pt Se Se Pt Se", "substrate_atoms": 252, "positions_from_the_learned_potential_A": [[-7.32, 4.68, 6.55], [-10.63, 4.68, 6.56], [-11.97, 6.23, 6.77], [-11.97, 3.12, 6.77], [-10.65, 1.56, 6.62], [-7.31, 1.56, 6.62], [-8.98, 4.67, 7.73], [-11.97, 0.1, 8.77], [-11.97, 3.01, 8.77], [-10.45, 1.56, 8.77], [-7.51, 1.56, 8.76], [-8.98, 3.03, 8.89], [-8.98, 0.08, 8.89], [-11.97, 4.68, 9.8], [-10.37, 1.56, 10.93], [-7.59, 1.56, 10.93], [-8.98, 3.12, 10.94], [-8.98, 6.24, 10.94], [-7.59, 4.68, 10.98], [-10.37, 4.68, 10.98], [-11.97, 1.56, 12.16], [-8.98, 3.22, 12.98], [-8.98, 6.13, 12.98], [-7.48, 4.68, 13.11], [-10.47, 4.68, 13.11], [-11.97, 6.13, 13.23], [-11.97, 3.22, 13.23], [-8.98, 1.56, 14.05], [-7.38, 4.68, 15.26], [-10.57, 4.68, 15.26], [-11.97, 0.0, 15.27], [-11.97, 3.12, 15.27], [-10.57, 1.56, 15.28], [-7.38, 1.56, 15.28], [-8.98, 4.68, 16.49], [-11.97, 0.11, 17.31], [-11.97, 3.01, 17.31], [-10.47, 1.56, 17.44], [-7.48, 1.56, 17.44], [-8.98, 3.01, 17.56], [-8.98, 0.11, 17.56], [-11.97, 4.68, 18.38], [-10.38, 1.56, 19.59], [-7.58, 1.56, 19.59], [-8.98, 3.12, 19.6], [-8.98, 0.0, 19.6], [-7.58, 4.68, 19.61], [-10.38, 4.68, 19.61], [-11.97, 1.56, 20.82], [-8.98, 3.22, 21.64], [-8.98, 6.13, 21.64], [-7.48, 4.68, 21.77], [-10.47, 4.68, 21.77], [-11.97, 6.13, 21.89], [-11.97, 3.22, 21.89], [-8.98, 1.56, 22.71], [-7.38, 4.68, 23.92], [-10.57, 4.68, 23.92], [-11.97, 0.0, 23.93], [-11.97, 3.12, 23.93], [-10.57, 1.56, 23.94], [-7.38, 1.56, 23.94], [-8.98, 4.68, 25.15], [-11.97, 0.12, 25.96], [-11.97, 3.01, 25.96], [-10.47, 1.56, 26.1], [-7.47, 1.56, 26.1], [-8.97, 3.01, 26.19], [-8.97, 0.11, 26.19], [-11.97, 4.68, 27.01], [-10.34, 1.56, 28.27], [-7.59, 1.56, 28.27], [-8.96, 3.13, 28.23], [-8.96, 6.22, 28.22], [-7.58, 4.68, 28.24], [-10.36, 4.68, 28.2], [-11.97, 1.57, 29.55], [-9.01, 3.29, 30.29], [-9.01, 6.06, 30.29], [-7.34, 4.69, 30.43], [-10.65, 4.69, 30.33], [-11.97, 6.16, 30.55], [-11.97, 3.23, 30.52], [-9.31, 1.56, 30.93], [-1.34, 4.68, 6.55], [-4.65, 4.68, 6.56], [-5.99, 6.23, 6.77], [-5.99, 3.12, 6.77], [-4.67, 1.56, 6.62], [-1.32, 1.56, 6.62], [-2.99, 4.67, 7.73], [-5.99, 0.1, 8.77], [-5.99, 3.01, 8.77], [-4.46, 1.56, 8.77], [-1.53, 1.56, 8.76], [-3.0, 3.03, 8.89], [-3.0, 0.08, 8.89], [-5.98, 4.68, 9.8], [-4.38, 1.56, 10.93], [-1.6, 1.56, 10.93], [-2.99, 3.12, 10.94], [-2.99, 6.24, 10.94], [-1.6, 4.68, 10.98], [-4.38, 4.68, 10.98], [-5.98, 1.56, 12.16], [-2.99, 3.22, 12.98], [-2.99, 6.13, 12.98], [-1.5, 4.68, 13.11], [-4.49, 4.68, 13.11], [-5.98, 6.13, 13.23], [-5.98, 3.22, 13.23], [-2.99, 1.56, 14.05], [-1.4, 4.68, 15.26], [-4.59, 4.68, 15.26], [-5.98, 0.0, 15.27], [-5.98, 3.12, 15.27], [-4.59, 1.56, 15.28], [-1.4, 1.56, 15.28], [-2.99, 4.68, 16.49], [-5.98, 0.11, 17.31], [-5.98, 3.01, 17.31], [-4.49, 1.56, 17.44], [-1.5, 1.56, 17.44], [-2.99, 3.01, 17.56], [-2.99, 0.11, 17.56], [-5.98, 4.68, 18.38], [-4.39, 1.56, 19.59], [-1.59, 1.56, 19.59], [-2.99, 3.12, 19.6], [-2.99, 0.0, 19.6], [-1.59, 4.68, 19.61], [-4.39, 4.68, 19.61], [-5.98, 1.56, 20.82], [-2.99, 3.22, 21.64], [-2.99, 6.13, 21.64], [-1.5, 4.68, 21.77], [-4.49, 4.68, 21.77], [-5.98, 6.13, 21.89], [-5.98, 3.22, 21.89], [-2.99, 1.56, 22.71], [-1.4, 4.68, 23.92], [-4.59, 4.68, 23.92], [-5.98, 0.0, 23.93], [-5.98, 3.12, 23.93], [-4.59, 1.56, 23.94], [-1.4, 1.56, 23.94], [-2.99, 4.68, 25.15], [-5.98, 0.11, 25.97], [-5.98, 3.01, 25.97], [-4.49, 1.56, 26.11], [-1.49, 1.56, 26.11], [-2.99, 3.01, 26.2], [-2.99, 0.11, 26.2], [-5.98, 4.68, 27.02], [-4.37, 1.56, 28.29], [-1.61, 1.56, 28.29], [-2.99, 3.13, 28.23], [-2.99, 6.22, 28.23], [-1.6, 4.68, 28.23], [-4.38, 4.68, 28.23], [-6.02, 1.56, 29.66], [-3.0, 3.31, 30.3], [-2.99, 6.04, 30.3], [-1.33, 4.68, 30.4], [-4.66, 4.68, 30.39], [-6.0, 6.12, 30.58], [-6.01, 3.25, 30.57], [-3.03, 1.55, 30.93], [-13.31, 4.68, 6.55], [-16.62, 4.68, 6.56], [-0.0, 6.23, 6.77], [-0.0, 3.12, 6.77], [-16.64, 1.56, 6.62], [-13.29, 1.56, 6.62], [-14.96, 4.67, 7.73], [-0.0, 0.1, 8.77], [-0.0, 3.01, 8.77], [-16.43, 1.56, 8.77], [-13.5, 1.56, 8.76], [-14.97, 3.03, 8.89], [-14.96, 0.08, 8.89], [-0.0, 4.68, 9.8], [-16.35, 1.56, 10.93], [-13.57, 1.56, 10.93], [-14.96, 3.12, 10.94], [-14.96, 6.24, 10.94], [-13.57, 4.68, 10.98], [-16.35, 4.68, 10.98], [-17.95, 1.56, 12.16], [-14.96, 3.22, 12.98], [-14.96, 6.13, 12.98], [-13.46, 4.68, 13.11], [-16.46, 4.68, 13.11], [-17.95, 6.13, 13.23], [-17.95, 3.22, 13.23], [-14.96, 1.56, 14.05], [-13.37, 4.68, 15.26], [-16.55, 4.68, 15.26], [-17.95, 0.0, 15.27], [-17.95, 3.12, 15.27], [-16.55, 1.56, 15.28], [-13.37, 1.56, 15.28], [-14.96, 4.68, 16.49], [-17.95, 0.11, 17.31], [-17.95, 3.01, 17.31], [-16.46, 1.56, 17.44], [-13.46, 1.56, 17.44], [-14.96, 3.01, 17.56], [-14.96, 0.11, 17.56], [-17.95, 4.68, 18.38], [-16.36, 1.56, 19.59], [-13.56, 1.56, 19.59], [-14.96, 3.12, 19.6], [-14.96, 0.0, 19.6], [-13.56, 4.68, 19.61], [-16.36, 4.68, 19.61], [-17.95, 1.56, 20.82], [-14.96, 3.22, 21.64], [-14.96, 6.13, 21.64], [-13.46, 4.68, 21.77], [-16.46, 4.68, 21.77], [-17.95, 6.13, 21.89], [-17.95, 3.22, 21.89], [-14.96, 1.56, 22.71], [-13.37, 4.68, 23.92], [-16.55, 4.68, 23.92], [-17.95, 0.0, 23.93], [-17.95, 3.12, 23.93], [-16.55, 1.56, 23.94], [-13.37, 1.56, 23.94], [-14.96, 4.68, 25.15], [-0.0, 0.11, 25.97], [-0.0, 3.01, 25.97], [-16.47, 1.56, 26.1], [-13.47, 1.56, 26.1], [-14.97, 3.01, 26.19], [-14.97, 0.12, 26.19], [-0.01, 4.68, 27.03], [-16.35, 1.56, 28.27], [-13.59, 1.56, 28.27], [-14.98, 3.14, 28.23], [-14.98, 6.22, 28.22], [-13.57, 4.68, 28.2], [-16.36, 4.68, 28.24], [-17.92, 1.56, 29.66], [-14.92, 3.3, 30.29], [-14.92, 6.06, 30.28], [-13.29, 4.69, 30.33], [-16.6, 4.69, 30.44], [-17.94, 6.12, 30.58], [-17.94, 3.25, 30.57], [-14.63, 1.56, 30.92], [-6.68, 3.63, 47.21], [-4.89, 2.59, 45.81], [-4.89, 4.67, 44.44], [-6.69, 3.62, 41.61], [-4.89, 2.58, 40.23], [-4.89, 4.66, 38.84], [-6.69, 3.61, 35.99], [-4.91, 2.58, 34.63], [-4.87, 4.65, 33.25], [-10.27, 3.63, 47.21], [-8.48, 2.59, 45.81], [-8.48, 4.67, 44.44], [-10.28, 3.62, 41.61], [-8.48, 2.58, 40.23], [-8.48, 4.66, 38.84], [-10.3, 3.64, 35.95], [-8.46, 2.58, 34.61], [-8.43, 4.64, 33.22], [-8.48, 0.52, 47.21], [-6.68, 5.71, 45.81], [-6.68, 1.55, 44.44], [-8.48, 0.51, 41.61], [-6.69, 5.7, 40.23], [-6.69, 1.54, 38.84], [-8.47, 0.5, 35.98], [-6.68, 5.71, 34.6], [-6.68, 1.53, 33.18], [-13.86, 3.63, 47.21], [-12.07, 2.59, 45.81], [-12.07, 4.67, 44.44], [-13.87, 3.62, 41.61], [-12.07, 2.58, 40.23], [-12.07, 4.66, 38.84], [-13.84, 3.63, 35.96], [-12.07, 2.61, 34.56], [-12.07, 4.66, 33.19], [-12.07, 0.52, 47.21], [-10.27, 5.71, 45.81], [-10.27, 1.55, 44.44], [-12.08, 0.51, 41.61], [-10.28, 5.7, 40.23], [-10.28, 1.54, 38.84], [-12.06, 0.5, 35.95], [-10.26, 5.69, 34.57], [-10.24, 1.54, 33.23], [-17.45, 3.63, 47.21], [-15.66, 2.59, 45.81], [-15.66, 4.67, 44.44], [-17.46, 3.62, 41.61], [-15.67, 2.58, 40.23], [-15.66, 4.66, 38.84], [-17.46, 3.61, 35.99], [-15.69, 2.58, 34.61], [-15.7, 4.65, 33.23], [-15.66, 0.52, 47.21], [-13.86, 5.71, 45.81], [-13.87, 1.55, 44.44], [-15.67, 0.51, 41.61], [-13.87, 5.7, 40.23], [-13.87, 1.54, 38.84], [-15.67, 0.5, 35.99], [-13.88, 5.68, 34.58], [-13.89, 1.54, 33.26], [-3.09, 3.63, 47.21], [-1.3, 2.59, 45.81], [-1.3, 4.67, 44.44], [-3.1, 3.62, 41.61], [-1.3, 2.58, 40.23], [-1.3, 4.66, 38.84], [-3.1, 3.61, 36.02], [-1.28, 2.58, 34.63], [-1.31, 4.65, 33.25], [-1.3, 0.52, 47.21], [-17.45, 5.71, 45.81], [-17.46, 1.55, 44.44], [-1.3, 0.51, 41.61], [-17.46, 5.7, 40.23], [-17.46, 1.54, 38.84], [-1.28, 0.5, 36.02], [-17.46, 5.71, 34.61], [-17.46, 1.53, 33.19], [-4.89, 0.52, 47.21], [-3.09, 5.71, 45.81], [-3.09, 1.55, 44.44], [-4.89, 0.51, 41.61], [-3.1, 5.7, 40.23], [-3.1, 1.54, 38.84], [-4.91, 0.5, 36.02], [-3.09, 5.66, 34.65], [-3.09, 1.52, 33.35]], "relaxed_positions_A": [[-7.32, 4.68, 6.55], [-10.63, 4.68, 6.56], [-11.97, 6.23, 6.77], [-11.97, 3.12, 6.77], [-10.65, 1.56, 6.62], [-7.31, 1.56, 6.62], [-8.98, 4.67, 7.73], [-11.97, 0.1, 8.77], [-11.97, 3.01, 8.77], [-10.45, 1.56, 8.77], [-7.51, 1.56, 8.76], [-8.98, 3.03, 8.89], [-8.98, 0.08, 8.89], [-11.97, 4.68, 9.8], [-10.37, 1.56, 10.93], [-7.59, 1.56, 10.93], [-8.98, 3.12, 10.94], [-8.98, 6.24, 10.94], [-7.59, 4.68, 10.98], [-10.37, 4.68, 10.98], [-11.97, 1.56, 12.16], [-8.98, 3.22, 12.98], [-8.98, 6.13, 12.98], [-7.48, 4.68, 13.11], [-10.47, 4.68, 13.11], [-11.97, 6.13, 13.23], [-11.97, 3.22, 13.23], [-8.98, 1.56, 14.05], [-7.38, 4.68, 15.26], [-10.57, 4.68, 15.26], [-11.97, 0.0, 15.27], [-11.97, 3.12, 15.27], [-10.57, 1.56, 15.28], [-7.38, 1.56, 15.28], [-8.98, 4.68, 16.49], [-11.97, 0.11, 17.31], [-11.97, 3.01, 17.31], [-10.47, 1.56, 17.44], [-7.48, 1.56, 17.44], [-8.98, 3.01, 17.56], [-8.98, 0.11, 17.56], [-11.97, 4.68, 18.38], [-10.38, 1.56, 19.59], [-7.58, 1.56, 19.59], [-8.98, 3.12, 19.6], [-8.98, 0.0, 19.6], [-7.58, 4.68, 19.61], [-10.38, 4.68, 19.61], [-11.97, 1.56, 20.82], [-8.98, 3.22, 21.64], [-8.98, 6.13, 21.64], [-7.48, 4.68, 21.77], [-10.47, 4.68, 21.77], [-11.97, 6.13, 21.89], [-11.97, 3.22, 21.89], [-8.98, 1.56, 22.71], [-7.38, 4.68, 23.92], [-10.57, 4.68, 23.92], [-11.97, 0.0, 23.93], [-11.97, 3.12, 23.93], [-10.57, 1.56, 23.94], [-7.38, 1.56, 23.94], [-8.98, 4.68, 25.15], [-11.97, 0.12, 25.96], [-11.97, 3.0, 25.96], [-10.47, 1.56, 26.09], [-7.47, 1.56, 26.1], [-8.97, 3.01, 26.2], [-8.97, 0.11, 26.2], [-11.97, 4.68, 27.02], [-10.34, 1.56, 28.28], [-7.59, 1.56, 28.27], [-8.96, 3.13, 28.23], [-8.95, 6.22, 28.22], [-7.57, 4.68, 28.25], [-10.36, 4.68, 28.21], [-11.97, 1.56, 29.54], [-9.02, 3.29, 30.29], [-9.01, 6.06, 30.29], [-7.34, 4.69, 30.43], [-10.64, 4.69, 30.33], [-11.97, 6.16, 30.57], [-11.97, 3.22, 30.52], [-9.38, 1.56, 30.9], [-1.34, 4.68, 6.55], [-4.65, 4.68, 6.56], [-5.99, 6.23, 6.77], [-5.99, 3.12, 6.77], [-4.67, 1.56, 6.62], [-1.32, 1.56, 6.62], [-2.99, 4.67, 7.73], [-5.99, 0.1, 8.77], [-5.99, 3.01, 8.77], [-4.46, 1.56, 8.77], [-1.53, 1.56, 8.76], [-3.0, 3.03, 8.89], [-3.0, 0.08, 8.89], [-5.98, 4.68, 9.8], [-4.38, 1.56, 10.93], [-1.6, 1.56, 10.93], [-2.99, 3.12, 10.94], [-2.99, 6.24, 10.94], [-1.6, 4.68, 10.98], [-4.38, 4.68, 10.98], [-5.98, 1.56, 12.16], [-2.99, 3.22, 12.98], [-2.99, 6.13, 12.98], [-1.5, 4.68, 13.11], [-4.49, 4.68, 13.11], [-5.98, 6.13, 13.23], [-5.98, 3.22, 13.23], [-2.99, 1.56, 14.05], [-1.4, 4.68, 15.26], [-4.59, 4.68, 15.26], [-5.98, 0.0, 15.27], [-5.98, 3.12, 15.27], [-4.59, 1.56, 15.28], [-1.4, 1.56, 15.28], [-2.99, 4.68, 16.49], [-5.98, 0.11, 17.31], [-5.98, 3.01, 17.31], [-4.49, 1.56, 17.44], [-1.5, 1.56, 17.44], [-2.99, 3.01, 17.56], [-2.99, 0.11, 17.56], [-5.98, 4.68, 18.38], [-4.39, 1.56, 19.59], [-1.59, 1.56, 19.59], [-2.99, 3.12, 19.6], [-2.99, 0.0, 19.6], [-1.59, 4.68, 19.61], [-4.39, 4.68, 19.61], [-5.98, 1.56, 20.82], [-2.99, 3.22, 21.64], [-2.99, 6.13, 21.64], [-1.5, 4.68, 21.77], [-4.49, 4.68, 21.77], [-5.98, 6.13, 21.89], [-5.98, 3.22, 21.89], [-2.99, 1.56, 22.71], [-1.4, 4.68, 23.92], [-4.59, 4.68, 23.92], [-5.98, 0.0, 23.93], [-5.98, 3.12, 23.93], [-4.59, 1.56, 23.94], [-1.4, 1.56, 23.94], [-2.99, 4.68, 25.15], [-5.98, 0.11, 25.96], [-5.98, 3.01, 25.96], [-4.49, 1.56, 26.11], [-1.49, 1.56, 26.11], [-2.99, 3.0, 26.2], [-2.99, 0.11, 26.2], [-5.98, 4.68, 27.03], [-4.37, 1.56, 28.3], [-1.61, 1.56, 28.3], [-2.99, 3.13, 28.23], [-2.99, 6.22, 28.23], [-1.6, 4.68, 28.23], [-4.39, 4.68, 28.23], [-6.02, 1.57, 29.67], [-3.0, 3.31, 30.29], [-3.0, 6.03, 30.29], [-1.33, 4.68, 30.39], [-4.66, 4.68, 30.38], [-5.99, 6.13, 30.59], [-6.01, 3.25, 30.6], [-3.04, 1.55, 30.89], [-13.31, 4.68, 6.55], [-16.62, 4.68, 6.56], [-0.0, 6.23, 6.77], [-0.0, 3.12, 6.77], [-16.64, 1.56, 6.62], [-13.29, 1.56, 6.62], [-14.96, 4.67, 7.73], [-0.0, 0.1, 8.77], [-0.0, 3.01, 8.77], [-16.43, 1.56, 8.77], [-13.5, 1.56, 8.76], [-14.97, 3.03, 8.89], [-14.96, 0.08, 8.89], [-0.0, 4.68, 9.8], [-16.35, 1.56, 10.93], [-13.57, 1.56, 10.93], [-14.96, 3.12, 10.94], [-14.96, 6.24, 10.94], [-13.57, 4.68, 10.98], [-16.35, 4.68, 10.98], [-17.95, 1.56, 12.16], [-14.96, 3.22, 12.98], [-14.96, 6.13, 12.98], [-13.46, 4.68, 13.11], [-16.46, 4.68, 13.11], [-17.95, 6.13, 13.23], [-17.95, 3.22, 13.23], [-14.96, 1.56, 14.05], [-13.37, 4.68, 15.26], [-16.55, 4.68, 15.26], [-17.95, 0.0, 15.27], [-17.95, 3.12, 15.27], [-16.55, 1.56, 15.28], [-13.37, 1.56, 15.28], [-14.96, 4.68, 16.49], [-17.95, 0.11, 17.31], [-17.95, 3.01, 17.31], [-16.46, 1.56, 17.44], [-13.46, 1.56, 17.44], [-14.96, 3.01, 17.56], [-14.96, 0.11, 17.56], [-17.95, 4.68, 18.38], [-16.36, 1.56, 19.59], [-13.56, 1.56, 19.59], [-14.96, 3.12, 19.6], [-14.96, 0.0, 19.6], [-13.56, 4.68, 19.61], [-16.36, 4.68, 19.61], [-17.95, 1.56, 20.82], [-14.96, 3.22, 21.64], [-14.96, 6.13, 21.64], [-13.46, 4.68, 21.77], [-16.46, 4.68, 21.77], [-17.95, 6.13, 21.89], [-17.95, 3.22, 21.89], [-14.96, 1.56, 22.71], [-13.37, 4.68, 23.92], [-16.55, 4.68, 23.92], [-17.95, 0.0, 23.93], [-17.95, 3.12, 23.93], [-16.55, 1.56, 23.94], [-13.37, 1.56, 23.94], [-14.96, 4.68, 25.15], [-0.0, 0.11, 25.96], [-0.0, 3.01, 25.96], [-16.47, 1.56, 26.1], [-13.47, 1.56, 26.09], [-14.97, 3.01, 26.2], [-14.97, 0.12, 26.2], [-0.01, 4.68, 27.03], [-16.35, 1.56, 28.28], [-13.6, 1.56, 28.28], [-14.98, 3.13, 28.23], [-14.99, 6.22, 28.22], [-13.58, 4.68, 28.2], [-16.37, 4.68, 28.24], [-17.93, 1.57, 29.67], [-14.92, 3.3, 30.28], [-14.92, 6.06, 30.28], [-13.3, 4.68, 30.32], [-16.6, 4.69, 30.43], [-17.95, 6.12, 30.59], [-17.93, 3.25, 30.61], [-14.59, 1.56, 30.89], [-6.67, 3.62, 47.33], [-4.88, 2.58, 45.94], [-4.88, 4.66, 44.57], [-6.68, 3.61, 41.74], [-4.89, 2.57, 40.35], [-4.89, 4.65, 38.96], [-6.68, 3.6, 35.98], [-4.9, 2.57, 34.63], [-4.86, 4.64, 33.25], [-10.27, 3.62, 47.33], [-8.47, 2.58, 45.94], [-8.47, 4.66, 44.57], [-10.27, 3.61, 41.74], [-8.48, 2.57, 40.35], [-8.48, 4.65, 38.96], [-10.3, 3.63, 35.95], [-8.46, 2.57, 34.61], [-8.45, 4.64, 33.22], [-8.47, 0.5, 47.33], [-6.68, 5.7, 45.94], [-6.68, 1.54, 44.57], [-8.48, 0.49, 41.74], [-6.68, 5.69, 40.35], [-6.68, 1.53, 38.96], [-8.47, 0.49, 35.97], [-6.68, 5.69, 34.6], [-6.68, 1.52, 33.19], [-13.86, 3.62, 47.33], [-12.06, 2.58, 45.94], [-12.06, 4.66, 44.57], [-13.86, 3.61, 41.74], [-12.07, 2.57, 40.35], [-12.07, 4.65, 38.96], [-13.83, 3.62, 35.96], [-12.06, 2.6, 34.57], [-12.07, 4.65, 33.2], [-12.06, 0.5, 47.33], [-10.27, 5.7, 45.94], [-10.27, 1.54, 44.57], [-12.07, 0.49, 41.74], [-10.27, 5.69, 40.35], [-10.27, 1.53, 38.96], [-12.06, 0.49, 35.96], [-10.26, 5.68, 34.58], [-10.25, 1.53, 33.23], [-17.45, 3.62, 47.33], [-15.65, 2.58, 45.94], [-15.65, 4.66, 44.57], [-17.45, 3.61, 41.74], [-15.66, 2.57, 40.35], [-15.66, 4.65, 38.96], [-17.45, 3.6, 35.99], [-15.67, 2.57, 34.62], [-15.69, 4.64, 33.23], [-15.65, 0.5, 47.33], [-13.86, 5.7, 45.94], [-13.86, 1.54, 44.57], [-15.66, 0.49, 41.74], [-13.86, 5.69, 40.35], [-13.86, 1.53, 38.96], [-15.67, 0.49, 35.98], [-13.87, 5.68, 34.59], [-13.88, 1.53, 33.25], [-3.08, 3.62, 47.33], [-1.29, 2.58, 45.94], [-1.29, 4.66, 44.57], [-3.09, 3.61, 41.74], [-1.3, 2.57, 40.35], [-1.29, 4.65, 38.96], [-3.09, 3.6, 36.02], [-1.28, 2.57, 34.63], [-1.31, 4.64, 33.26], [-1.29, 0.5, 47.33], [-17.45, 5.7, 45.94], [-17.45, 1.54, 44.57], [-1.3, 0.49, 41.74], [-17.45, 5.69, 40.35], [-17.45, 1.53, 38.96], [-1.27, 0.49, 36.02], [-17.46, 5.69, 34.61], [-17.46, 1.52, 33.2], [-4.88, 0.5, 47.33], [-3.08, 5.7, 45.94], [-3.09, 1.54, 44.57], [-4.89, 0.49, 41.74], [-3.09, 5.69, 40.35], [-3.09, 1.53, 38.96], [-4.91, 0.49, 36.02], [-3.09, 5.66, 34.67], [-3.09, 1.5, 33.34]], "largest_force_eV_per_A": 0.074}, "notes_on_the_results": {"warnings": ["PtSe₂ has few states at its Fermi level, which its faces, strain or doping can therefore move, and it's calculated without spin–orbit coupling. On this k-mesh its slab shows a gap of 0.68 eV, within which that level is unsure, and the standard errors allow half of it.", "Alone, the slab of Zn₂SnO₄ has rearranged, moving an atom of Zn by 1.7 Å. Its bare levels are that slab's, and the work is measured against it.", "The calculated cell of PtSe₂ differs in shape from its measured one by over 5%, so the fit and the strains may not be the real crystal's.", "The two joined cells are within 0.1 J/m² of each other, so either may form. The standard errors allow half of the differences between their values.", "The comparison with measurements had each search's own bare slabs and joined cell, so it doesn't test a work that is found this way."]}, "run_times": ["structure search with the learned potential PET-MAD and D3 (342 atoms): 1,006 s on 16 vCPUs (AMD EPYC).", "r²SCAN+rVV10 potentials and edges of a bulk crystal in our DFT code (14 atoms): 10 s on 16 vCPUs (AMD EPYC).", "HSE06 band edges of a bulk crystal in our DFT code (14 atoms): 15 s on 16 vCPUs (AMD EPYC).", "r²SCAN+rVV10 relaxation of a slab in our DFT code, 2 runs (342 atoms): 1,722 to 4,705 s each on 60 vCPUs (AMD EPYC, Intel Xeon).", "r²SCAN+rVV10 single point of a slab in our DFT code, 4 runs (252 to 342 atoms): 184 to 1,205 s each on 60 vCPUs (AMD EPYC, Intel Xeon).", "r²SCAN+rVV10 relaxation of a slab in our DFT code, 3 runs (90 to 252 atoms): 174 to 673 s each on 16 vCPUs (AMD EPYC, Intel Xeon).", "r²SCAN+rVV10 single point of a slab in our DFT code (90 atoms): 130 s on 16 vCPUs (AMD EPYC).", "r²SCAN+rVV10 single point of the table's slab in our DFT code (252 atoms): 184 s on 60 vCPUs (AMD EPYC).", "r²SCAN+rVV10 single point of a slab in our DFT code, 2 runs (342 atoms): 737 to 1,181 s each on 60 vCPUs (AMD EPYC, Intel Xeon).", "r²SCAN+rVV10 single point of a slab in our DFT code (252 atoms): 456 s on 32 vCPUs (Intel Xeon).", "r²SCAN+rVV10 single point of a slab in our DFT code (90 atoms): 394 s on 16 vCPUs (Intel Xeon).", "potentials and band edges of a bulk crystal in our DFT code, in r²SCAN+rVV10 (14 atoms): 15 s on 16 vCPUs (Intel Xeon).", "search of a film's placings with the learned potential PET-MAD and D3 (342 atoms): 341 s on 16 vCPUs (AMD EPYC).", "r²SCAN+rVV10 relaxation of a slab in our DFT code (342 atoms): 1,201 s on 60 vCPUs (AMD EPYC).", "HSE06 band edges of Zn₂SnO₄, at listed points and over the zone, in our DFT code (14 atoms): 13 s on 16 vCPUs (Intel Xeon)."]}